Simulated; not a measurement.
{"formula": "BaSr2F6", "space_group": "I4/mmm", "property": "point defect", "of": {"defect": "interstitial F"}, "method": {"name": "r²SCAN supercell at one k-point, searched from several starting structures in PBEsol, corrected for its size, and set against HSE06's band edges", "program": "VASP 6.6.1, with our DFT code for the band edges and the permittivity, and pydefect 0.10.1 for the correction"}, "notes": ["Charges from +1 to −1 were calculated, in a supercell of 81 atoms whose images lie 12.5 Å apart. There, at one mean-value k-point, away from Γ, VASP relaxed nine defect structures with PBEsol, and then, with r²SCAN, the best at each charge that the defect held. A relaxation stops, often at its first step in the second functional, once it is predicted to gain under 4 meV more in the first or 8 meV in the second, and that gain is counted. One that runs out of steps may have up to 50 meV left. The size correction (after Kumagai and Oba) uses a static permittivity of 7.1.", "The remaining notes are on the crystal's structure and ground state.", "The gap of a halide in r²SCAN is typically 25 to 35% too narrow, by our tests."], "caution": "Some of these results are doubtful; see the notes after them.", "values": {"host_band_gap_eV": 8.66, "stable_charges": null, "transition_levels": [{"charges": "0/-1", "above_valence_band_eV": null, "below_conduction_band_eV": null}], "formation_energy_with_fermi_level_at_valence_band_top_eV": {"0": null, "-1": 2.89}, "formation_energy_with_fermi_level_in_mid_gap_eV": -1.44, "growth_for_these_energies": {"favours_the_defect": "most", "chemical_potentials_from_elements_at_0_K_eV": {"F": -1.09}, "in_equilibrium_with": ["the phases into which the crystal would decompose, in its place", "F₂ gas at 1000 K and 1 bar"]}, "opposite_growth": {"chemical_potentials_from_elements_at_0_K_eV": {"F": -6.28}, "in_equilibrium_with": ["the phases into which the crystal would decompose, in its place", "elemental Ba", "solid BaF₂ from the Materials Project"], "adds_to_formation_energy_eV": 5.19}, "unpaired_electrons": {"0": 1, "-1": 0}}, "structure": {"cell": {"a": 4.177, "c": 17.895}, "sites": [["Ba", "2a", 0, 0, 0], ["Sr", "4e", 0, 0, 0.3295], ["F", "4d", 0, 0.5, 0.25], ["F", "8g", 0, 0.5, 0.0904]], "relaxed_in": "r²SCAN", "starting_structure": "a calculated one from the Alexandria database"}, "ground_state": {"method": "r²SCAN", "program": "our DFT code", "energy_above_hull_meV_per_atom": 14, "magnetic_order": "none"}, "notes_on_the_results": {"notes": ["Aligned by the mean electrostatic potential, HSE06's valence-band top lies 1.03 eV below r²SCAN's, and its conduction-band bottom 0.41 eV above r²SCAN's, whose gap is 7.23 eV with the supercell's settings. Unless it is said below, a deep level stays put while those edges move, so its depth changes by that edge's shift.", "It isn't clear whether one of its orbitals shifts with a band edge from r²SCAN to HSE06, which leaves its donor level (between 7.99 and 8.66 eV below the conduction-band bottom) unsettled.", "At a charge of −1, it has 8 F at 2.79 Å, 4 Ba at 2.82 Å and 2 Sr at 2.95 Å. At a charge of 0, with one unpaired electron and 45% of the atoms' spin on one F, it has 8 F at 2.72 Å, 4 Ba at 2.91 Å and 2 Sr at 3.07 Å. At a charge of +1, it has 8 F at 2.72 to 2.76 Å, 4 Ba at 2.85 to 2.90 Å and 2 Sr at 3.03 Å.", "These energies put the crystal 14 meV per atom above its competing phases of other formulas, which is within the functional's error, so it is taken as level with them, which narrows the chemical potentials' range or fixes them. From its element at 0 K, whatever else that would form, it costs 1.09 eV less.", "The following capture's numbers are only for information, and aren't settled, since the energy of one of its two charges isn't. At a charge of 0 the defect can capture an electron from the conduction-band bottom, which frees 7.00 eV. The atoms then move, by 2.7 amu^½ Å in mass-weighted distance, and give 1.05 eV to phonons, so the emission peaks at 5.95 eV. Of that relaxation, 0.53 eV is the correction for the cell's size, mostly for the ions' polarisation beyond it. The motion and its forces are only those within the cell. By the forces that set off that motion, the phonons' mean energy is 35 meV. That makes the band 0.45 eV wide at half its height in the cold, and 0.59 eV at 300 K. The classical barrier to capture and the Huang–Rhys factor are too sensitive to the small forces that were left on the initial structure to be given. Any error in HSE06's gap passes into these energies. Stiff modes rule the phonons' mean energy, so a Huang–Rhys factor made from it would be a lower bound. The electron is taken from its band's edge, though by this method it first traps itself in this crystal, by perhaps 0.64 eV, which would lower the zero-phonon line by as much. In our tests in GaN, this method's emission peaks were 0.15 to 0.9 eV too low.", "This method gives each carrier all of its band edge's move from r²SCAN to HSE06, or none of it, though a carrier may really take a part. Carriers that several atoms near the defect share are given none, which may leave the calculated state too low at a charge of +1 and 0. So the energy at a charge of +1 or 0 turns on that, and isn't settled. That leaves the list of stable charges and the levels (+1/0) and (0/−1) unsettled.", "The energy at a charge of +1 turns on whether one of its orbitals shifts with a band edge from r²SCAN to HSE06, so neither that nor its levels are settled. Whether a charge more positive than 0 is stable isn't known, since that turns on an energy that this method can't give.", "These numbers aren't settled, and are only for information. The charges that came out stable are +1, 0 and −1. With the Fermi level at the valence-band top, the formation energy came out at 0.56 eV at a charge of +1 and 1.23 eV at 0. Counted from the valence-band top, the runs put the level (+1/0) at 0.67 eV and the level (0/−1) at 1.67 eV.", "F₂ is taken as no richer than at 1000 K and 1 bar, and all else is at 0 K. With the Fermi level less than 5.77 eV below the conduction-band bottom its energy is below zero, so it would form until it had pushed the Fermi level back.", "Each charge's spin was chosen at a k-point that splits degenerate levels, and in PBEsol unless another came close there, so a higher one may be the true one. Only its likeliest places were calculated, so a lower one may have been missed. Only the nearest neighbours are listed, so longer bonds may be left out. HSE06 often makes so wide a gap too narrow, by a few tenths of an eV or, in the widest, by over 2 eV, so levels may lie further from one edge or both than is given, and one just inside the true gap may be missed. The edges' error also passes into the formation energies of charged states, and of those with a shallow or localised carrier."], "on_the_method": {"known_error": "This sort of defect wasn't checked systematically, but donors' levels deeper than 0.1 eV were 0.4 eV from measured ones on average, and anion vacancies' 0.6 eV; formation energies were 0.5 eV off for Schottky and Frenkel pairs, nearly all in halides, and a like calculation of neutral oxygen vacancies was 0.8 eV off."}}, "run_times": {"this_property": ["Our DFT code, r²SCAN single point (9 atoms, 64 k-points): 6 s on 4 vCPUs (AMD EPYC).", "Our DFT code, HSE06 single point with band energies (9 atoms, 75 k-points, bands at 4 k-points): 39 s on 16 vCPUs (AMD EPYC).", "Our DFT code, r²SCAN single point with band energies (9 atoms, 147 k-points, bands at 4 k-points): 7 s on 4 vCPUs (AMD EPYC).", "Our DFT code, r²SCAN DFPT Γ-point phonons, permittivity and Born charges with their ground state (9 atoms, 64 k-points, further k-points of its own for the field's response): 15 s on 16 vCPUs (AMD EPYC).", "pydefect, finite-size charge corrections, 12 runs: 2 to 3 s each on 4 vCPUs, summing to 25 s.", "Its runs, timed or not, include those on the perfect crystal, and any on an element, but not those behind its hull of competing phases."]}}